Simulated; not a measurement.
{"formula": "SrCl2·6H2O", "space_group": "P321", "property": "piezoelectric response", "method": {"name": "r²SCAN+rVV10, from the Berry phases and stresses of strained cells, the Born charges and the vibrations at Γ, at 0 K, with the response to a field in r²SCAN", "program": "dft", "known_error": "In our tests of r²SCAN on three crystals like wurtzite, d₃₃ was 2 to 20% from the measured one, and a soft crystal's coefficients, or those whose electrons' and atoms' parts largely cancel, can be much further off."}, "notes": ["The H nuclei's zero-point motion is left out, and can change the response greatly where a hydrogen bond is short or a group of atoms turns easily.", "The coefficients are the independent ones of one domain, in Voigt's notation, with x along a and y in the plane of a and b. e is for a held strain, and d for a free crystal. Both change sign in the inverted crystal.", "The remaining notes are on the crystal's structure and ground state.", "The gap in r²SCAN+rVV10 is typically 20 to 30% too narrow, by our tests."], "caution": "Some of these results are doubtful; see the notes after them.", "values": {"largest_longitudinal_e_C_per_m2": 0.0, "largest_longitudinal_d_pC_per_N": 0.4, "largest_shear_d_pC_per_N": 1.7, "size_of_hydrostatic_d_pC_per_N": 0.0, "largest_longitudinal_g_mV_m_per_N": 8.3, "largest_thickness_coupling_k2_percent": 0.0, "largest_shear_thickness_coupling_k2_percent": 0.0, "largest_clamped_film_e31f_C_per_m2": 0.02, "largest_harvesting_figure_GPa": 0.01, "e_C_per_m2": {"e11": 0.0, "e14": 0.02}, "d_pC_per_N": {"d11": -0.4, "d14": 1.6}, "elastic_constants_GPa": {"C11": 44.9, "C12": 27.2, "C13": 15.0, "C33": 32.5, "C44": 12.2, "C14": 1.4}}, "structure": {"cell": {"a": 7.886, "c": 4.013}, "sites": [["Sr", "1a", 0, 0, 0], ["O", "3e", 0.3245, 0, 0], ["O", "3f", 0.7768, 0, 0.5], ["H", "6g", 0.0981, 0.4472, 0.0998], ["H", "6g", 0.1129, 0.7576, 0.5185], ["Cl", "2d", "1/3", "2/3", 0.4273]], "relaxed_in": "r²SCAN+rVV10", "starting_structure": "a measured one from the Crystallography Open Database"}, "ground_state": {"method": "r²SCAN+rVV10", "program": "dft", "energy_above_hull_meV_per_atom": 0, "magnetic_order": "none"}, "notes_on_the_results": {"notes": ["The longitudinal e is largest in size along a, at 0.00 C/m². Of that, −0.03 comes from the electrons with the atoms held, and +0.03 from the atoms' shifts.", "A plate's most nearly longitudinal thickness vibration has a coupling k² of under 0.1%, however the plate is cut. A shear thickness vibration's k² is under 0.1% in any cut.", "In a film that its substrate holds in the plane, the transverse coefficient e₃₁,f, which is the charge on its faces for a stretch in the plane, is up to 0.02 C/m² in size, with the film's normal along a. The harvesting figure e₃₁,f²/ε is under 0.1 GPa.", "In size, the largest longitudinal d is 0.4 pC/N, along a. The largest voltage coefficient g of a plate with electrodes on its faces, which is d over the free crystal's permittivity, both along its normal, is 8.3 mV m/N, along a. The largest shear coefficient of any cut is 1.7 pC/N in size, with the field along (x, y, z) = (0.00, 0.97, 0.22), and the shear in the plane normal to the field. The crystal isn't polar, so an equal pressure on all sides gives no polarisation.", "No total e here reaches 0.1 C/m², and two programs' values can differ by 0.02 C/m², so e and the figures that follow from it are rough."]}, "run_times": {"this_property": ["r²SCAN+rVV10 finite-difference Γ-point phonons with their ground state (21 atoms, 45 k-points): 60 s on 16 vCPUs (AMD EPYC).", "r²SCAN DFPT permittivity and Born charges with their ground state (21 atoms, 45 k-points, further k-points of its own for the field's response): 10 s on 16 vCPUs (AMD EPYC).", "r²SCAN+rVV10 single point with Berry-phase polarisation (21 atoms, 96 k-points): 12 s on 4 vCPUs (AMD EPYC).", "r²SCAN+rVV10 single point with Berry-phase polarisation, 4 runs (21 atoms, 96 k-points): 7 to 9 s each on 16 vCPUs (AMD EPYC), summing to 32 s.", "Together these used 28 vCPU-minutes."]}}